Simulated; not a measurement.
{"formula": "C16H20N8O8Zn", "space_group": "P-1", "property": "band gap under pressure", "method": {"name": "r²SCAN+rVV10, from cells of slightly less and more volume with the shape and atoms relaxed, at 0 K", "program": "dft", "known_error": "In our tests of r²SCAN on nine mostly stiff crystals without moments, the gap's dE/d ln V was on average 1.0 eV from the measured one and its dE/dP 7 meV per GPa, though a soft crystal's error per GPa can be many times that."}, "notes": ["Its molecules, chains or layers are only weakly bound to one another, so the modulus, and any slope per GPa, is rough.", "The remaining notes are on the crystal's structure and ground state.", "In a crystal of molecules, the gap in r²SCAN+rVV10 was typically 35 to 45% narrower than by G₀W₀ in our tests."], "caution": "Some of these results are doubtful; see the notes after them.", "structure": {"cell": {"a": 7.596, "b": 7.894, "c": 9.64, "alpha": 94.2, "beta": 106.75, "gamma": 114.35}, "sites": [["Zn", "1a", 0, 0, 0], ["C", "2i", 0.0263, 0.2975, 0.282], ["C", "2i", 0.0254, 0.1162, 0.5754], ["C", "2i", 0.1507, 0.0689, 0.5051], ["C", "2i", 0.1817, 0.4699, 0.3684], ["C", "2i", 0.29, 0.3528, 0.2163], ["C", "2i", 0.365, 0.6654, 0.9675], ["C", "2i", 0.4022, 0.3232, 0.1279], ["C", "2i", 0.4495, 0.1809, 0.9524], ["O", "2i", 0.0589, 0.2573, 0.6655], ["O", "2i", 0.1249, 0.8369, 0.1318], ["O", "2i", 0.3369, 0.1543, 0.5166], ["O", "2i", 0.4827, 0.9246, 0.6702], ["N", "2i", 0.0956, 0.2247, 0.1883], ["N", "2i", 0.3048, 0.1755, 0.0122], ["N", "2i", 0.3476, 0.5025, 0.3252], ["N", "2i", 0.398, 0.5768, 0.8568], ["H", "2i", 0.0614, 0.7966, 0.207], ["H", "2i", 0.129, 0.7755, 0.7178], ["H", "2i", 0.1885, 0.5711, 0.4536], ["H", "2i", 0.216, 0.6148, 0.9792], ["H", "2i", 0.2713, 0.9187, 0.1901], ["H", "2i", 0.2864, 0.4564, 0.777], ["H", "2i", 0.4141, 0.0745, 0.8584], ["H", "2i", 0.4373, 1.0076, 0.6164], ["H", "2i", 0.4507, 0.1139, 0.3904], ["H", "2i", 0.4871, 0.6236, 0.371]], "relaxed_in": "r²SCAN+rVV10", "starting_structure": "a measured one from the Crystallography Open Database"}, "values": {"gap_slope_with_pressure_meV_per_GPa": -91.2, "gap_slope_with_log_volume_eV": 1.42, "least_direct_gap_slope_with_log_volume_eV": null, "hydrostatic_bulk_modulus_GPa": 15.6}, "ground_state": {"method": "r²SCAN+rVV10", "program": "dft", "energy_above_hull_meV_per_atom": 180, "band_gap_eV": 3.16, "magnetic_order": "none"}, "notes_on_the_results": {"notes": ["With 2% less and more volume (steps of 0.02 in ln V), and the shape and atoms relaxed, the pressure changes by +0.34 and −0.28 GPa, which is a bulk modulus of 15.6 GPa. Each 1% of volume changes a by 0.21%, b by 0.38% and c by 0.51%, and the angles too.", "The r²SCAN+rVV10 gap changes by −29 meV when squeezed and by +28 meV when stretched, so dE/d ln V is 1.42 eV and dE/dP is −91.2 meV per GPa.", "The least direct gap changes by −34 meV when squeezed and by +24 meV when stretched. Those make no single slope. The squeezed side alone gives a dE/d ln V of 1.71 eV and the stretched side 1.19, and neither counts as a result."]}, "run_times": {"this_property": ["r²SCAN+rVV10 relaxation in a fixed cell, 11 runs (53 atoms, 90 k-points): from 25 s (1 step) to 2.6 min (8 steps) on 16 vCPUs (Intel Xeon), summing to 16 min.", "r²SCAN+rVV10 single point with band energies, 3 runs (53 atoms, 3×3×3 k-mesh): from 13 s (bands at 56 k-points) to 26 s (bands at 55 k-points) on 16 vCPUs, summing to 57 s.", "Together these used 4.4 vCPU-hours."]}}